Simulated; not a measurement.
{"material": "amorphous Nb₀.₈Tb₀.₂O₂.₃ on GaN", "family": "amorphous insulators on GaN and silicon carbide", "design": {"channel": "GaN", "host": "Nb", "guest": "Tb", "share": 0.2, "nitrogen": 0}, "what": "one periodic stack of amorphous Nb₀.₈Tb₀.₂O₂.₃ and GaN(0001), with two interfaces", "formula": "Ga120Nb24Tb6H18N120O78", "method": "Quenched from the melt with the learned potential PET-MAD, and partly relaxed in r²SCAN (our DFT code) with the channel's inner planes held. The barriers use this stack's line-up, HSE06 edges for the channel, and dielectric-dependent PBE0 edges for the vibrating glass. The channel is two mirrored halves, whose backs are capped with hydrogen and face each other across a gap.", "check_against_measurements": {"summary": "Barriers for holes were compared with 18 photoemission values from three groups, mostly of simple oxides on GaN. A change of insulator within one group's values was 0.63 eV off, against 1.03 eV for predicting no change, but among the metal oxides alone it was hardly better than predicting no change. Barriers for electrons failed the same check (1.6 eV off, no better than no change), and oxynitrides, the interface's own dipole and the other properties are unchecked.", "properties": {"barrier for holes": {"bar": "missed, with an error in a change of 0.63 eV, where 0.5 was allowed and predicting no change gives 1.03", "least_change_taken_as_resolved": "0.65 eV"}}, "failed": {"barrier for electrons": "an error in a change of 1.63 eV, against a bar of 0.50 and 1.60 for predicting no change"}}, "known_limit": "Against 12 measured cases on GaN and SiC, ten of this method's conduction edges were within about 0.8 eV, as often high as low. MgO's was about 3 eV too low, and that of an oxide of Al and Ti 1.5 eV too high. So a change in the barrier for electrons between insulators was no better than predicting none. Where our DFT code holds a lanthanide's 4f shell in the core, it uses pslibrary's PAW files with an added f projector. That projector was set by agreement with VASP, so a repeat in VASP isn't wholly independent.", "caveats": ["The learned potential treated Tb as Y. DFT has Tb with its 4f shell in the core, so the edges leave out any 4f levels.", "By our own rule, a cell is partly crystallised if its cations' strongest Bragg peak is over half a perfect crystal's. Glassy ones have 0.15 to 0.4 of it, and some lie between.", "The hybrid's gaps of these glasses can miss those of real films by about 2 eV either way. Silica's is 9.9 eV against a measured 8.9 (Afanas'ev and Stesmans, 2000), and MgO's barriers on GaN are 2.3 eV for holes and 0.1 for electrons, against a measured 1.2 and 2.8 (Supardan and colleagues, 2019)."], "quench_ps": 13.8, "partly_crystallised": false, "strongest_bragg_peak_of_the_cations": 0.285, "barriers_ev": {"electrons": 0.777, "holes": 1.24}, "r2scan_gap_at_one_k_point_ev": 2.048, "largest_force_left_ev_angstrom": 0.053, "structure_from_learned_potential": {"lattice_angstrom": [[9.567, 5.524, 0.0], [-9.567, 5.524, 0.0], [0.0, 0.0, 49.781]], "sites_fractional": [["Ga", 0.9964, 0.5, 0.5668], ["Ga", 0.1672, 0.8334, 0.5634], ["Ga", 0.9954, 0.9991, 0.5615], ["Ga", 0.1626, 0.3315, 0.5653], ["Ga", 0.3339, 0.6633, 0.5659], ["Ga", 0.333, 0.1655, 0.5568], ["Ga", 0.4941, 0.494, 0.5633], ["Ga", 0.6639, 0.8293, 0.5652], ["Ga", 0.5084, 0.0035, 0.565], ["Ga", 0.6668, 0.3352, 0.5632], ["Ga", 0.8323, 0.6643, 0.562], ["Ga", 0.8341, 0.1692, 0.5651], ["N", 0.1665, 0.6665, 0.5524], ["N", 0.337, 0.999, 0.5515], ["N", 0.1651, 0.1655, 0.5506], ["N", 0.3281, 0.4951, 0.5506], ["N", 0.4991, 0.8325, 0.5518], ["N", 0.4974, 0.3315, 0.5494], ["N", 0.664, 0.6627, 0.551], ["N", 0.828, 0.9982, 0.5511], ["N", 0.6697, 0.17, 0.5506], ["N", 0.8362, 0.5015, 0.5501], ["N", 0.0009, 0.8343, 0.5501], ["N", 0.9987, 0.3353, 0.5515], ["Ga", 0.1663, 0.6652, 0.5126], ["Ga", 0.3343, 0.998, 0.5111], ["Ga", 0.1653, 0.1676, 0.5107], ["Ga", 0.3321, 0.4994, 0.5119], ["Ga", 0.4996, 0.8326, 0.5124], ["Ga", 0.5017, 0.3352, 0.5104], ["Ga", 0.6663, 0.6666, 0.5117], ["Ga", 0.8312, 0.9997, 0.5117], ["Ga", 0.6676, 0.1672, 0.5118], ["Ga", 0.8349, 0.5002, 0.5115], ["Ga", 0.0002, 0.8331, 0.5111], ["Ga", 0.9994, 0.3341, 0.5124], ["N", 0.0, 0.5, 0.4986], ["N", 0.1667, 0.8333, 0.4986], ["N", 0.0, 0.0, 0.4986], ["N", 0.1667, 0.3333, 0.4986], ["N", 0.3333, 0.6667, 0.4986], ["N", 0.3333, 0.1667, 0.4986], ["N", 0.5, 0.5, 0.4986], ["N", 0.6667, 0.8333, 0.4986], ["N", 0.5, 0.0, 0.4986], ["N", 0.6667, 0.3333, 0.4986], ["N", 0.8333, 0.6667, 0.4986], ["N", 0.8333, 0.1667, 0.4986], ["Ga", 0.0, 0.5, 0.4593], ["Ga", 0.1667, 0.8333, 0.4593], ["Ga", 0.0, 0.0, 0.4593], ["Ga", 0.1667, 0.3333, 0.4593], ["Ga", 0.3333, 0.6667, 0.4593], ["Ga", 0.3333, 0.1667, 0.4593], ["Ga", 0.5, 0.5, 0.4593], ["Ga", 0.6667, 0.8333, 0.4593], ["Ga", 0.5, 0.0, 0.4593], ["Ga", 0.6667, 0.3333, 0.4593], ["Ga", 0.8333, 0.6667, 0.4593], ["Ga", 0.8333, 0.1667, 0.4593], ["N", 0.1667, 0.6667, 0.4464], ["N", 0.3333, 1.0, 0.4464], ["N", 0.1667, 0.1667, 0.4464], ["N", 0.3333, 0.5, 0.4464], ["N", 0.5, 0.8333, 0.4464], ["N", 0.5, 0.3333, 0.4464], ["N", 0.6667, 0.6667, 0.4464], ["N", 0.8333, 1.0, 0.4464], ["N", 0.6667, 0.1667, 0.4464], ["N", 0.8333, 0.5, 0.4464], ["N", 0.0, 0.8333, 0.4464], ["N", 1.0, 0.3333, 0.4464], ["Ga", 0.1667, 0.6667, 0.4071], ["Ga", 0.3333, 1.0, 0.4071], ["Ga", 0.1667, 0.1667, 0.4071], ["Ga", 0.3333, 0.5, 0.4071], ["Ga", 0.5, 0.8333, 0.4071], ["Ga", 0.5, 0.3333, 0.4071], ["Ga", 0.6667, 0.6667, 0.4071], ["Ga", 0.8333, 1.0, 0.4071], ["Ga", 0.6667, 0.1667, 0.4071], ["Ga", 0.8333, 0.5, 0.4071], ["Ga", 0.0, 0.8333, 0.4071], ["Ga", 1.0, 0.3333, 0.4071], ["N", 0.0, 0.5, 0.3942], ["N", 0.1667, 0.8333, 0.3942], ["N", 0.0, 0.0, 0.3942], ["N", 0.1667, 0.3333, 0.3942], ["N", 0.3333, 0.6667, 0.3942], ["N", 0.3333, 0.1667, 0.3942], ["N", 0.5, 0.5, 0.3942], ["N", 0.6667, 0.8333, 0.3942], ["N", 0.5, 0.0, 0.3942], ["N", 0.6667, 0.3333, 0.3942], ["N", 0.8333, 0.6667, 0.3942], ["N", 0.8333, 0.1667, 0.3942], ["Ga", 0.0, 0.5, 0.3549], ["Ga", 0.1667, 0.8333, 0.3549], ["Ga", 0.0, 0.0, 0.3549], ["Ga", 0.1667, 0.3333, 0.3549], ["Ga", 0.3333, 0.6667, 0.3549], ["Ga", 0.3333, 0.1667, 0.3549], ["Ga", 0.5, 0.5, 0.3549], ["Ga", 0.6667, 0.8333, 0.3549], ["Ga", 0.5, 0.0, 0.3549], ["Ga", 0.6667, 0.3333, 0.3549], ["Ga", 0.8333, 0.6667, 0.3549], ["Ga", 0.8333, 0.1667, 0.3549], ["N", 0.1667, 0.6667, 0.3421], ["N", 0.3333, 1.0, 0.3421], ["N", 0.1667, 0.1667, 0.3421], ["N", 0.3333, 0.5, 0.3421], ["N", 0.5, 0.8333, 0.3421], ["N", 0.5, 0.3333, 0.3421], ["N", 0.6667, 0.6667, 0.3421], ["N", 0.8333, 1.0, 0.3421], ["N", 0.6667, 0.1667, 0.3421], ["N", 0.8333, 0.5, 0.3421], ["N", 0.0, 0.8333, 0.3421], ["N", 1.0, 0.3333, 0.3421], ["H", 0.3333, 1.0, 0.3216], ["H", 0.1667, 0.1667, 0.3216], ["H", 0.3333, 0.5, 0.3216], ["H", 0.5, 0.8333, 0.3216], ["H", 0.6667, 0.6667, 0.3216], ["H", 0.6667, 0.1667, 0.3216], ["H", 0.8333, 0.5, 0.3216], ["H", 0.0, 0.8333, 0.3216], ["H", 1.0, 0.3333, 0.3216], ["Ga", 0.9945, 0.5009, 0.0007], ["Ga", 0.1668, 0.8337, 0.0009], ["Ga", 0.0093, 0.0056, 0.0005], ["Ga", 0.1683, 0.3441, 0.9972], ["Ga", 0.338, 0.6693, 0.9986], ["Ga", 0.3349, 0.1655, 0.0035], ["Ga", 0.5, 0.4968, 0.9989], ["Ga", 0.6668, 0.8376, 0.0012], ["Ga", 0.497, 0.9987, 0.0024], ["Ga", 0.6649, 0.331, 0.0008], ["Ga", 0.834, 0.6712, 0.9995], ["Ga", 0.8302, 0.1691, 0.9992], ["N", 0.1684, 0.6655, 0.012], ["N", 0.3304, 0.9966, 0.0149], ["N", 0.1707, 0.1779, 0.0123], ["N", 0.3362, 0.5022, 0.0118], ["N", 0.4995, 0.8322, 0.0142], ["N", 0.5009, 0.3344, 0.014], ["N", 0.6647, 0.6671, 0.0117], ["N", 0.8387, 0.0051, 0.012], ["N", 0.6646, 0.1651, 0.0139], ["N", 0.8277, 0.5015, 0.0135], ["N", 0.0005, 0.8354, 0.0137], ["N", 0.9995, 0.3353, 0.0118], ["Ga", 0.1676, 0.6666, 0.0517], ["Ga", 0.3328, 0.9989, 0.0533], ["Ga", 0.1669, 0.169, 0.052], ["Ga", 0.3338, 0.5001, 0.0513], ["Ga", 0.4995, 0.8324, 0.0526], ["Ga", 0.5009, 0.3343, 0.0526], ["Ga", 0.6663, 0.6661, 0.0516], ["Ga", 0.8344, 0.0012, 0.0517], ["Ga", 0.6668, 0.1667, 0.0526], ["Ga", 0.8323, 0.5004, 0.0523], ["Ga", 0.9999, 0.8333, 0.0524], ["Ga", 0.0004, 0.3334, 0.0515], ["N", 0.0, 0.5, 0.065], ["N", 0.1667, 0.8333, 0.065], ["N", 0.0, 0.0, 0.065], ["N", 0.1667, 0.3333, 0.065], ["N", 0.3333, 0.6667, 0.065], ["N", 0.3333, 0.1667, 0.065], ["N", 0.5, 0.5, 0.065], ["N", 0.6667, 0.8333, 0.065], ["N", 0.5, 0.0, 0.065], ["N", 0.6667, 0.3333, 0.065], ["N", 0.8333, 0.6667, 0.065], ["N", 0.8333, 0.1667, 0.065], ["Ga", 0.0, 0.5, 0.1043], ["Ga", 0.1667, 0.8333, 0.1043], ["Ga", 0.0, 0.0, 0.1043], ["Ga", 0.1667, 0.3333, 0.1043], ["Ga", 0.3333, 0.6667, 0.1043], ["Ga", 0.3333, 0.1667, 0.1043], ["Ga", 0.5, 0.5, 0.1043], ["Ga", 0.6667, 0.8333, 0.1043], ["Ga", 0.5, 0.0, 0.1043], ["Ga", 0.6667, 0.3333, 0.1043], ["Ga", 0.8333, 0.6667, 0.1043], ["Ga", 0.8333, 0.1667, 0.1043], ["N", 0.1667, 0.6667, 0.1172], ["N", 0.3333, 1.0, 0.1172], ["N", 0.1667, 0.1667, 0.1172], ["N", 0.3333, 0.5, 0.1172], ["N", 0.5, 0.8333, 0.1172], ["N", 0.5, 0.3333, 0.1172], ["N", 0.6667, 0.6667, 0.1172], ["N", 0.8333, 1.0, 0.1172], ["N", 0.6667, 0.1667, 0.1172], ["N", 0.8333, 0.5, 0.1172], ["N", 0.0, 0.8333, 0.1172], ["N", 1.0, 0.3333, 0.1172], ["Ga", 0.1667, 0.6667, 0.1565], ["Ga", 0.3333, 1.0, 0.1565], ["Ga", 0.1667, 0.1667, 0.1565], ["Ga", 0.3333, 0.5, 0.1565], ["Ga", 0.5, 0.8333, 0.1565], ["Ga", 0.5, 0.3333, 0.1565], ["Ga", 0.6667, 0.6667, 0.1565], ["Ga", 0.8333, 1.0, 0.1565], ["Ga", 0.6667, 0.1667, 0.1565], ["Ga", 0.8333, 0.5, 0.1565], ["Ga", 0.0, 0.8333, 0.1565], ["Ga", 1.0, 0.3333, 0.1565], ["N", 0.0, 0.5, 0.1694], ["N", 0.1667, 0.8333, 0.1694], ["N", 0.0, 0.0, 0.1694], ["N", 0.1667, 0.3333, 0.1694], ["N", 0.3333, 0.6667, 0.1694], ["N", 0.3333, 0.1667, 0.1694], ["N", 0.5, 0.5, 0.1694], ["N", 0.6667, 0.8333, 0.1694], ["N", 0.5, 0.0, 0.1694], ["N", 0.6667, 0.3333, 0.1694], ["N", 0.8333, 0.6667, 0.1694], ["N", 0.8333, 0.1667, 0.1694], ["Ga", 0.0, 0.5, 0.2087], ["Ga", 0.1667, 0.8333, 0.2087], ["Ga", 0.0, 0.0, 0.2087], ["Ga", 0.1667, 0.3333, 0.2087], ["Ga", 0.3333, 0.6667, 0.2087], ["Ga", 0.3333, 0.1667, 0.2087], ["Ga", 0.5, 0.5, 0.2087], ["Ga", 0.6667, 0.8333, 0.2087], ["Ga", 0.5, 0.0, 0.2087], ["Ga", 0.6667, 0.3333, 0.2087], ["Ga", 0.8333, 0.6667, 0.2087], ["Ga", 0.8333, 0.1667, 0.2087], ["N", 0.1667, 0.6667, 0.2215], ["N", 0.3333, 1.0, 0.2215], ["N", 0.1667, 0.1667, 0.2215], ["N", 0.3333, 0.5, 0.2215], ["N", 0.5, 0.8333, 0.2215], ["N", 0.5, 0.3333, 0.2215], ["N", 0.6667, 0.6667, 0.2215], ["N", 0.8333, 1.0, 0.2215], ["N", 0.6667, 0.1667, 0.2215], ["N", 0.8333, 0.5, 0.2215], ["N", 0.0, 0.8333, 0.2215], ["N", 1.0, 0.3333, 0.2215], ["H", 0.3333, 1.0, 0.242], ["H", 0.1667, 0.1667, 0.242], ["H", 0.3333, 0.5, 0.242], ["H", 0.5, 0.8333, 0.242], ["H", 0.6667, 0.6667, 0.242], ["H", 0.6667, 0.1667, 0.242], ["H", 0.8333, 0.5, 0.242], ["H", 0.0, 0.8333, 0.242], ["H", 1.0, 0.3333, 0.242], ["O", 0.1782, 0.4046, 0.9606], ["O", 0.6959, 0.1589, 0.8351], ["Nb", 0.032, 0.7247, 0.8073], ["O", 0.9867, 0.9946, 0.5991], ["O", 0.7301, 0.8631, 0.7641], ["O", 0.9538, 0.0996, 0.9173], ["O", 0.9514, 0.5202, 0.9659], ["O", 0.8841, 0.5864, 0.9124], ["Tb", 0.8586, 0.8988, 0.9381], ["O", 0.4793, 0.1161, 0.7613], ["O", 0.3352, 0.6384, 0.6016], ["O", 0.0984, 0.1712, 0.8675], ["O", 0.6889, 0.9187, 0.8194], ["Tb", 0.7908, 0.4818, 0.627], ["O", 0.6234, 0.0352, 0.9222], ["O", 0.9382, 0.2737, 0.7999], ["O", 0.6673, 0.5928, 0.6395], ["O", 0.5793, 0.2794, 0.9173], ["O", 0.3687, 0.6768, 0.9611], ["O", 0.2472, 0.3889, 0.7817], ["O", 0.1912, 0.751, 0.786], ["O", 0.4933, 0.3858, 0.7748], ["O", 0.3115, 0.948, 0.9212], ["Tb", 0.955, 0.9072, 0.7526], ["Nb", 0.304, 0.8933, 0.8844], ["O", 0.4811, 0.9729, 0.8674], ["O", 0.5362, 0.7721, 0.8619], ["O", 0.6524, 0.7952, 0.6018], ["O", 0.4034, 0.752, 0.9117], ["O", 0.2472, 0.0085, 0.8718], ["Nb", 0.9845, 0.6638, 0.9426], ["O", 0.7952, 0.0552, 0.8739], ["O", 0.4709, 0.6506, 0.7977], ["Nb", 0.5301, 0.6748, 0.8921], ["O", 0.6403, 0.5963, 0.8783], ["O", 0.9678, 0.8743, 0.7105], ["O", 0.476, 0.9571, 0.9664], ["O", 0.8376, 0.1563, 0.6022], ["O", 0.4355, 0.6395, 0.6517], ["Nb", 0.5457, 0.632, 0.6225], ["O", 0.1229, 0.2961, 0.6012], ["O", 0.0764, 0.1057, 0.807], ["O", 0.5473, 0.0365, 0.6007], ["O", 0.1301, 0.6151, 0.9263], ["Tb", 0.2223, 0.1201, 0.8387], ["O", 0.0463, 0.0087, 0.6471], ["Nb", 0.4646, 0.2922, 0.943], ["O", 0.0303, 0.8669, 0.9216], ["Nb", 0.9891, 0.2092, 0.888], ["O", 0.1168, 0.4004, 0.9024], ["O", 0.8064, 0.0449, 0.6455], ["O", 0.9257, 0.7372, 0.7815], ["O", 0.9872, 0.5025, 0.604], ["O", 0.7271, 0.3394, 0.7973], ["O", 0.8665, 0.6925, 0.5994], ["Nb", 0.981, 0.1471, 0.6274], ["O", 0.491, 0.449, 0.9622], ["O", 0.2231, 0.9326, 0.6825], ["O", 0.851, 0.3076, 0.9099], ["O", 0.6558, 0.7991, 0.9161], ["Nb", 0.7352, 0.5743, 0.8484], ["O", 0.8543, 0.708, 0.9625], ["O", 0.3463, 0.3533, 0.8302], ["O", 0.1521, 0.834, 0.9639], ["O", 0.9755, 0.7451, 0.6507], ["O", 0.783, 0.4397, 0.8553], ["Nb", 0.5436, 0.253, 0.7858], ["O", 0.1903, 0.9737, 0.7621], ["Nb", 0.0672, 0.2275, 0.7845], ["O", 0.392, 0.7606, 0.7016], ["O", 0.3527, 0.1352, 0.9674], ["Nb", 0.5934, 0.8388, 0.7876], ["Nb", 0.8606, 0.3417, 0.8258], ["O", 0.9072, 0.7235, 0.8391], ["Nb", 0.6464, 0.9889, 0.8519], ["O", 0.1705, 0.7188, 0.8733], ["Nb", 0.5207, 0.861, 0.9419], ["Nb", 0.3049, 0.9499, 0.7841], ["Nb", 0.4229, 0.4609, 0.8009], ["Nb", 0.241, 0.5282, 0.9315], ["O", 0.4057, 0.1318, 0.8099], ["O", 0.6334, 0.2984, 0.9643], ["O", 0.1626, 0.8684, 0.6008], ["Tb", 0.161, 0.5023, 0.6263], ["O", 0.9837, 0.539, 0.8185], ["O", 0.0566, 0.2924, 0.6498], ["O", 0.1965, 0.663, 0.656], ["O", 0.3881, 0.5155, 0.9117], ["O", 0.6598, 0.3762, 0.5972], ["Nb", 0.6643, 0.0867, 0.6313], ["Nb", 0.0066, 0.8489, 0.6172], ["O", 0.1754, 0.9152, 0.8169], ["O", 0.5191, 0.9552, 0.6539], ["Nb", 0.3804, 0.7684, 0.6672], ["O", 0.8081, 0.1919, 0.9633], ["O", 0.4737, 0.9082, 0.7832], ["Tb", 0.9952, 0.5118, 0.8865], ["O", 0.7177, 0.2608, 0.6433], ["O", 0.6696, 0.8629, 0.9643], ["O", 0.0504, 0.0194, 0.964], ["O", 0.4649, 0.4788, 0.5997], ["Nb", 0.1907, 0.0026, 0.9394], ["O", 0.0083, 0.1272, 0.7539], ["Nb", 0.054, 0.895, 0.6774], ["O", 0.6179, 0.5303, 0.8197], ["O", 0.2868, 0.1891, 0.9243], ["O", 0.9547, 0.3335, 0.8571], ["Nb", 0.7144, 0.2212, 0.9347]]}, "structure_after_r2scan": {"lattice_angstrom": [[9.567, 5.524, 0.0], [-9.567, 5.524, 0.0], [0.0, 0.0, 49.781]], "sites_fractional": [["Ga", 0.9972, 0.5002, 0.5666], ["Ga", 0.1679, 0.8345, 0.5633], ["Ga", 0.9957, 0.9991, 0.5614], ["Ga", 0.1633, 0.3321, 0.565], ["Ga", 0.3347, 0.6639, 0.5656], ["Ga", 0.3338, 0.1662, 0.5572], ["Ga", 0.4949, 0.4947, 0.5628], ["Ga", 0.664, 0.8291, 0.565], ["Ga", 0.5088, 0.0036, 0.5649], ["Ga", 0.6675, 0.3355, 0.5631], ["Ga", 0.8335, 0.6651, 0.5622], ["Ga", 0.8341, 0.1689, 0.5649], ["N", 0.167, 0.6672, 0.5523], ["N", 0.3378, 0.9998, 0.5514], ["N", 0.1656, 0.1657, 0.5506], ["N", 0.3287, 0.4954, 0.5504], ["N", 0.4999, 0.8329, 0.5516], ["N", 0.4983, 0.332, 0.5493], ["N", 0.6651, 0.6632, 0.5509], ["N", 0.8283, 0.9982, 0.551], ["N", 0.6702, 0.1702, 0.5505], ["N", 0.837, 0.5022, 0.5502], ["N", 0.0014, 0.8347, 0.5499], ["N", 0.9991, 0.3354, 0.5514], ["Ga", 0.1663, 0.6653, 0.5126], ["Ga", 0.3344, 0.9982, 0.5112], ["Ga", 0.1654, 0.1676, 0.5108], ["Ga", 0.3321, 0.4994, 0.5118], ["Ga", 0.4998, 0.8327, 0.5124], ["Ga", 0.5016, 0.3351, 0.5104], ["Ga", 0.6666, 0.6667, 0.5117], ["Ga", 0.8311, 0.9997, 0.5118], ["Ga", 0.6677, 0.1673, 0.5118], ["Ga", 0.835, 0.5004, 0.5116], ["Ga", 0.0001, 0.8331, 0.5111], ["Ga", 0.9995, 0.3342, 0.5124], ["N", 0.0, 0.5, 0.4986], ["N", 0.1667, 0.8333, 0.4986], ["N", 0.0, 0.0, 0.4986], ["N", 0.1667, 0.3333, 0.4986], ["N", 0.3333, 0.6667, 0.4986], ["N", 0.3333, 0.1667, 0.4986], ["N", 0.5, 0.5, 0.4986], ["N", 0.6667, 0.8333, 0.4986], ["N", 0.5, 0.0, 0.4986], ["N", 0.6667, 0.3333, 0.4986], ["N", 0.8333, 0.6667, 0.4986], ["N", 0.8333, 0.1667, 0.4986], ["Ga", 0.0, 0.5, 0.4593], ["Ga", 0.1667, 0.8333, 0.4593], ["Ga", 0.0, 0.0, 0.4593], ["Ga", 0.1667, 0.3333, 0.4593], ["Ga", 0.3333, 0.6667, 0.4593], ["Ga", 0.3333, 0.1667, 0.4593], ["Ga", 0.5, 0.5, 0.4593], ["Ga", 0.6667, 0.8333, 0.4593], ["Ga", 0.5, 0.0, 0.4593], ["Ga", 0.6667, 0.3333, 0.4593], ["Ga", 0.8333, 0.6667, 0.4593], ["Ga", 0.8333, 0.1667, 0.4593], ["N", 0.1667, 0.6667, 0.4464], ["N", 0.3333, 1.0, 0.4464], ["N", 0.1667, 0.1667, 0.4464], ["N", 0.3333, 0.5, 0.4464], ["N", 0.5, 0.8333, 0.4464], ["N", 0.5, 0.3333, 0.4464], ["N", 0.6667, 0.6667, 0.4464], ["N", 0.8333, 1.0, 0.4464], ["N", 0.6667, 0.1667, 0.4464], ["N", 0.8333, 0.5, 0.4464], ["N", 0.0, 0.8333, 0.4464], ["N", 1.0, 0.3333, 0.4464], ["Ga", 0.1667, 0.6667, 0.4071], ["Ga", 0.3333, 1.0, 0.4071], ["Ga", 0.1667, 0.1667, 0.4071], ["Ga", 0.3333, 0.5, 0.4071], ["Ga", 0.5, 0.8333, 0.4071], ["Ga", 0.5, 0.3333, 0.4071], ["Ga", 0.6667, 0.6667, 0.4071], ["Ga", 0.8333, 1.0, 0.4071], ["Ga", 0.6667, 0.1667, 0.4071], ["Ga", 0.8333, 0.5, 0.4071], ["Ga", 0.0, 0.8333, 0.4071], ["Ga", 1.0, 0.3333, 0.4071], ["N", 0.0, 0.5, 0.3942], ["N", 0.1667, 0.8333, 0.3942], ["N", 0.0, 0.0, 0.3942], ["N", 0.1667, 0.3333, 0.3942], ["N", 0.3333, 0.6667, 0.3942], ["N", 0.3333, 0.1667, 0.3942], ["N", 0.5, 0.5, 0.3942], ["N", 0.6667, 0.8333, 0.3942], ["N", 0.5, 0.0, 0.3942], ["N", 0.6667, 0.3333, 0.3942], ["N", 0.8333, 0.6667, 0.3942], ["N", 0.8333, 0.1667, 0.3942], ["Ga", 0.0, 0.5, 0.3549], ["Ga", 0.1667, 0.8333, 0.3549], ["Ga", 0.0, 0.0, 0.3549], ["Ga", 0.1667, 0.3333, 0.3549], ["Ga", 0.3333, 0.6667, 0.3549], ["Ga", 0.3333, 0.1667, 0.3549], ["Ga", 0.5, 0.5, 0.3549], ["Ga", 0.6667, 0.8333, 0.3549], ["Ga", 0.5, 0.0, 0.3549], ["Ga", 0.6667, 0.3333, 0.3549], ["Ga", 0.8333, 0.6667, 0.3549], ["Ga", 0.8333, 0.1667, 0.3549], ["N", 0.1667, 0.6667, 0.3421], ["N", 0.3333, 1.0, 0.3421], ["N", 0.1667, 0.1667, 0.3421], ["N", 0.3333, 0.5, 0.3421], ["N", 0.5, 0.8333, 0.3421], ["N", 0.5, 0.3333, 0.3421], ["N", 0.6667, 0.6667, 0.3421], ["N", 0.8333, 1.0, 0.3421], ["N", 0.6667, 0.1667, 0.3421], ["N", 0.8333, 0.5, 0.3421], ["N", 0.0, 0.8333, 0.3421], ["N", 1.0, 0.3333, 0.3421], ["H", 0.3333, 1.0, 0.3216], ["H", 0.1667, 0.1667, 0.3216], ["H", 0.3333, 0.5, 0.3216], ["H", 0.5, 0.8333, 0.3216], ["H", 0.6667, 0.6667, 0.3216], ["H", 0.6667, 0.1667, 0.3216], ["H", 0.8333, 0.5, 0.3216], ["H", 0.0, 0.8333, 0.3216], ["H", 1.0, 0.3333, 0.3216], ["Ga", 0.9949, 0.5001, 0.0007], ["Ga", 0.1668, 0.8326, 0.0008], ["Ga", 0.0095, 0.0047, 0.0004], ["Ga", 0.1688, 0.3433, 0.9971], ["Ga", 0.3383, 0.6682, 0.9986], ["Ga", 0.3355, 0.1646, 0.0033], ["Ga", 0.5004, 0.4955, 0.9987], ["Ga", 0.6668, 0.8362, 0.0012], ["Ga", 0.4975, 0.9976, 0.002], ["Ga", 0.6651, 0.3296, 0.0007], ["Ga", 0.8344, 0.67, 0.9995], ["Ga", 0.8307, 0.1682, 0.999], ["N", 0.1688, 0.6648, 0.0119], ["N", 0.331, 0.9958, 0.0146], ["N", 0.1715, 0.177, 0.0121], ["N", 0.3368, 0.5014, 0.0117], ["N", 0.4998, 0.8314, 0.014], ["N", 0.5012, 0.3332, 0.0138], ["N", 0.665, 0.6659, 0.0117], ["N", 0.8389, 0.0039, 0.0118], ["N", 0.6651, 0.1639, 0.0138], ["N", 0.8281, 0.5005, 0.0133], ["N", 0.0011, 0.8346, 0.0136], ["N", 1.0, 0.3344, 0.0117], ["Ga", 0.1676, 0.6666, 0.0517], ["Ga", 0.3329, 0.9988, 0.0531], ["Ga", 0.167, 0.169, 0.0519], ["Ga", 0.3338, 0.5, 0.0513], ["Ga", 0.4994, 0.8325, 0.0526], ["Ga", 0.5009, 0.3342, 0.0525], ["Ga", 0.6663, 0.6659, 0.0516], ["Ga", 0.8344, 0.0011, 0.0517], ["Ga", 0.6666, 0.1664, 0.0525], ["Ga", 0.8322, 0.5003, 0.0522], ["Ga", 1.0, 0.8333, 0.0523], ["Ga", 0.0004, 0.3333, 0.0515], ["N", 0.0, 0.5, 0.065], ["N", 0.1667, 0.8333, 0.065], ["N", 0.0, 0.0, 0.065], ["N", 0.1667, 0.3333, 0.065], ["N", 0.3333, 0.6667, 0.065], ["N", 0.3333, 0.1667, 0.065], ["N", 0.5, 0.5, 0.065], ["N", 0.6667, 0.8333, 0.065], ["N", 0.5, 0.0, 0.065], ["N", 0.6667, 0.3333, 0.065], ["N", 0.8333, 0.6667, 0.065], ["N", 0.8333, 0.1667, 0.065], ["Ga", 0.0, 0.5, 0.1043], ["Ga", 0.1667, 0.8333, 0.1043], ["Ga", 0.0, 0.0, 0.1043], ["Ga", 0.1667, 0.3333, 0.1043], ["Ga", 0.3333, 0.6667, 0.1043], ["Ga", 0.3333, 0.1667, 0.1043], ["Ga", 0.5, 0.5, 0.1043], ["Ga", 0.6667, 0.8333, 0.1043], ["Ga", 0.5, 0.0, 0.1043], ["Ga", 0.6667, 0.3333, 0.1043], ["Ga", 0.8333, 0.6667, 0.1043], ["Ga", 0.8333, 0.1667, 0.1043], ["N", 0.1667, 0.6667, 0.1172], ["N", 0.3333, 1.0, 0.1172], ["N", 0.1667, 0.1667, 0.1172], ["N", 0.3333, 0.5, 0.1172], ["N", 0.5, 0.8333, 0.1172], ["N", 0.5, 0.3333, 0.1172], ["N", 0.6667, 0.6667, 0.1172], ["N", 0.8333, 1.0, 0.1172], ["N", 0.6667, 0.1667, 0.1172], ["N", 0.8333, 0.5, 0.1172], ["N", 0.0, 0.8333, 0.1172], ["N", 1.0, 0.3333, 0.1172], ["Ga", 0.1667, 0.6667, 0.1565], ["Ga", 0.3333, 1.0, 0.1565], ["Ga", 0.1667, 0.1667, 0.1565], ["Ga", 0.3333, 0.5, 0.1565], ["Ga", 0.5, 0.8333, 0.1565], ["Ga", 0.5, 0.3333, 0.1565], ["Ga", 0.6667, 0.6667, 0.1565], ["Ga", 0.8333, 1.0, 0.1565], ["Ga", 0.6667, 0.1667, 0.1565], ["Ga", 0.8333, 0.5, 0.1565], ["Ga", 0.0, 0.8333, 0.1565], ["Ga", 1.0, 0.3333, 0.1565], ["N", 0.0, 0.5, 0.1694], ["N", 0.1667, 0.8333, 0.1694], ["N", 0.0, 0.0, 0.1694], ["N", 0.1667, 0.3333, 0.1694], ["N", 0.3333, 0.6667, 0.1694], ["N", 0.3333, 0.1667, 0.1694], ["N", 0.5, 0.5, 0.1694], ["N", 0.6667, 0.8333, 0.1694], ["N", 0.5, 0.0, 0.1694], ["N", 0.6667, 0.3333, 0.1694], ["N", 0.8333, 0.6667, 0.1694], ["N", 0.8333, 0.1667, 0.1694], ["Ga", 0.0, 0.5, 0.2087], ["Ga", 0.1667, 0.8333, 0.2087], ["Ga", 0.0, 0.0, 0.2087], ["Ga", 0.1667, 0.3333, 0.2087], ["Ga", 0.3333, 0.6667, 0.2087], ["Ga", 0.3333, 0.1667, 0.2087], ["Ga", 0.5, 0.5, 0.2087], ["Ga", 0.6667, 0.8333, 0.2087], ["Ga", 0.5, 0.0, 0.2087], ["Ga", 0.6667, 0.3333, 0.2087], ["Ga", 0.8333, 0.6667, 0.2087], ["Ga", 0.8333, 0.1667, 0.2087], ["N", 0.1667, 0.6667, 0.2215], ["N", 0.3333, 1.0, 0.2215], ["N", 0.1667, 0.1667, 0.2215], ["N", 0.3333, 0.5, 0.2215], ["N", 0.5, 0.8333, 0.2215], ["N", 0.5, 0.3333, 0.2215], ["N", 0.6667, 0.6667, 0.2215], ["N", 0.8333, 1.0, 0.2215], ["N", 0.6667, 0.1667, 0.2215], ["N", 0.8333, 0.5, 0.2215], ["N", 0.0, 0.8333, 0.2215], ["N", 1.0, 0.3333, 0.2215], ["H", 0.3333, 1.0, 0.242], ["H", 0.1667, 0.1667, 0.242], ["H", 0.3333, 0.5, 0.242], ["H", 0.5, 0.8333, 0.242], ["H", 0.6667, 0.6667, 0.242], ["H", 0.6667, 0.1667, 0.242], ["H", 0.8333, 0.5, 0.242], ["H", 0.0, 0.8333, 0.242], ["H", 1.0, 0.3333, 0.242], ["O", 0.1791, 0.4007, 0.9603], ["O", 0.6925, 0.162, 0.8371], ["Nb", 0.0199, 0.7169, 0.8034], ["O", 0.9859, 0.9947, 0.5987], ["O", 0.722, 0.8679, 0.7637], ["O", 0.9579, 0.0958, 0.9167], ["O", 0.9539, 0.516, 0.9656], ["O", 0.8868, 0.5876, 0.9125], ["Tb", 0.8582, 0.8941, 0.9377], ["O", 0.4745, 0.1091, 0.7599], ["O", 0.3378, 0.6391, 0.6012], ["O", 0.0941, 0.1646, 0.866], ["O", 0.6807, 0.9248, 0.8189], ["Tb", 0.7908, 0.4787, 0.6275], ["O", 0.6216, 0.0296, 0.9216], ["O", 0.9377, 0.2692, 0.8009], ["O", 0.669, 0.5923, 0.6388], ["O", 0.5795, 0.2738, 0.9172], ["O", 0.3678, 0.6747, 0.9612], ["O", 0.2458, 0.3904, 0.78], ["O", 0.1736, 0.7449, 0.7804], ["O", 0.4878, 0.378, 0.7738], ["O", 0.3089, 0.9447, 0.9208], ["Tb", 0.9464, 0.9163, 0.7519], ["Nb", 0.2992, 0.8864, 0.8842], ["O", 0.4772, 0.9696, 0.8678], ["O", 0.5356, 0.7713, 0.8618], ["O", 0.6504, 0.7936, 0.6016], ["O", 0.4026, 0.7481, 0.9116], ["O", 0.2373, 0.9939, 0.8698], ["Nb", 0.987, 0.662, 0.9429], ["O", 0.7963, 0.0543, 0.8737], ["O", 0.4782, 0.6466, 0.7983], ["Nb", 0.5299, 0.6729, 0.8916], ["O", 0.6425, 0.5981, 0.8776], ["O", 0.9556, 0.8855, 0.7097], ["O", 0.478, 0.9568, 0.966], ["O", 0.8383, 0.1585, 0.6018], ["O", 0.4333, 0.6319, 0.6516], ["Nb", 0.5455, 0.6299, 0.6221], ["O", 0.1257, 0.2972, 0.601], ["O", 0.0702, 0.0936, 0.8023], ["O", 0.5474, 0.0341, 0.6005], ["O", 0.1319, 0.6129, 0.9261], ["Tb", 0.2103, 0.1068, 0.8364], ["O", 0.051, 0.0209, 0.6464], ["Nb", 0.4675, 0.2909, 0.9429], ["O", 0.0322, 0.8647, 0.9215], ["Nb", 0.9897, 0.2053, 0.8875], ["O", 0.1177, 0.3962, 0.9022], ["O", 0.8071, 0.0413, 0.6444], ["O", 0.9132, 0.7339, 0.7784], ["O", 0.9891, 0.5038, 0.6039], ["O", 0.7194, 0.3219, 0.7966], ["O", 0.8702, 0.6949, 0.5994], ["Nb", 0.9834, 0.1514, 0.6271], ["O", 0.4928, 0.4479, 0.962], ["O", 0.2209, 0.9583, 0.685], ["O", 0.8494, 0.3003, 0.9098], ["O", 0.6556, 0.7981, 0.9156], ["Nb", 0.733, 0.5694, 0.8477], ["O", 0.8544, 0.7032, 0.9625], ["O", 0.3335, 0.3413, 0.8283], ["O", 0.153, 0.8314, 0.9637], ["O", 0.9828, 0.7584, 0.6513], ["O", 0.7922, 0.4431, 0.8554], ["Nb", 0.5375, 0.2439, 0.7849], ["O", 0.1849, 0.9782, 0.7601], ["Nb", 0.0652, 0.2299, 0.783], ["O", 0.3934, 0.7578, 0.7021], ["O", 0.3541, 0.1337, 0.9671], ["Nb", 0.5854, 0.8364, 0.7875], ["Nb", 0.8579, 0.3389, 0.826], ["O", 0.8964, 0.7194, 0.8356], ["Nb", 0.6438, 0.9895, 0.8525], ["O", 0.1727, 0.7107, 0.8726], ["Nb", 0.5199, 0.8564, 0.9418], ["Nb", 0.2942, 0.9434, 0.7812], ["Nb", 0.4176, 0.4529, 0.7999], ["Nb", 0.2416, 0.5244, 0.9313], ["O", 0.3958, 0.1217, 0.8082], ["O", 0.6342, 0.2951, 0.9642], ["O", 0.1634, 0.871, 0.6004], ["Tb", 0.1639, 0.5068, 0.6268], ["O", 0.9729, 0.5329, 0.8152], ["O", 0.0525, 0.2968, 0.6496], ["O", 0.2042, 0.6725, 0.656], ["O", 0.3882, 0.5128, 0.9114], ["O", 0.6608, 0.3752, 0.5971], ["Nb", 0.6654, 0.0842, 0.6309], ["Nb", 0.0086, 0.8521, 0.6172], ["O", 0.1668, 0.9027, 0.8143], ["O", 0.5238, 0.9516, 0.6541], ["Nb", 0.3875, 0.7665, 0.6676], ["O", 0.8081, 0.1842, 0.9629], ["O", 0.4575, 0.8938, 0.7822], ["Tb", 0.9946, 0.5074, 0.8866], ["O", 0.7169, 0.2574, 0.643], ["O", 0.6673, 0.8564, 0.9641], ["O", 0.0503, 0.017, 0.9639], ["O", 0.467, 0.4784, 0.5992], ["Nb", 0.1919, 0.0022, 0.9394], ["O", 0.0002, 0.1402, 0.7518], ["Nb", 0.0517, 0.9105, 0.6777], ["O", 0.6079, 0.5055, 0.8202], ["O", 0.2892, 0.1876, 0.9241], ["O", 0.957, 0.3314, 0.8566], ["Nb", 0.7133, 0.2147, 0.9346]]}, "definitions": "The barrier for holes is the channel's valence edge less the insulator's, and that for electrons is the insulator's conduction edge less the channel's. By our own rule, the glass's valence edge passes over one filled level for every 20 anions, which in oxides usually puts it 0.2 to 0.7 eV under the highest, and with nitrogen can put it further. Its conduction edge passes over up to as many empty levels that are spread over fewer than ten atoms.", "run_times": ["r²SCAN and HSE06 on the channel's crystal in our DFT code (4 atoms): 11 s on 16 vCPUs (Intel Xeon).", "melt, quench and vibrations of the glass with PET-MAD, 6 runs (99 atoms): 1,845 to 5,361 s each on 4 vCPUs (AMD EPYC).", "r²SCAN relaxation of the glass in our DFT code, 6 runs (99 atoms): 273 to 1,030 s each on 16 vCPUs (AMD EPYC, Intel Xeon).", "levels of the glass in our DFT code, once with HSE06 and twice with dielectric-dependent PBE0, 6 runs (99 atoms): 275 to 1,331 s each on 16 vCPUs (AMD EPYC, Intel Xeon).", "melt and quench of the insulator on the channel with PET-MAD, 10 runs (276 atoms): 1,128 to 3,268 s each on 16 vCPUs (AMD EPYC, Intel Xeon).", "r²SCAN relaxation of the stack in our DFT code, 10 runs (366 atoms): 390 to 1,088 s each on 16 vCPUs (AMD EPYC, Intel Xeon)."]}